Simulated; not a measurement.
{"property": "adsorption energy", "adsorbate": "ZrCl4", "adsorbate_name": "zirconium tetrachloride", "adsorbate_formula": "Cl4Zr", "surface": "bare tetragonal SrTiO₃(001), SrO-ended", "series": ["Adsorption of the compounds MCl4 on bare tetragonal SrTiO₃(001), SrO-ended, changing the central atom M", "Adsorption of ZrCl4 on bare TiO₂ and SrTiO₃, changing the form and face"], "definition": "The energy of the slab with one adsorbate, less those of the relaxed clean slab and the free adsorbate, so that a negative one means binding. It has no zero-point, thermal or spin–orbit term.", "method": "Plane-wave PAW DFT, with a dipole correction and Gaussian smearing of 0.01 eV, extrapolated to none. r²SCAN+rVV10 relaxed the slabs at a cutoff of 570 eV with a shifted 2×2 mesh. rev-vdW-DF2, RPBE-D3, HSE06-D3 and ωB97M-V are self-consistent single points on those structures, at 510 eV (570 for ωB97M-V). D3 is the dftd3 library's, with zero damping for RPBE and Becke–Johnson damping for HSE06. The free adsorbate is in a box, at Γ. The DFT code's cutoffs are the middle of a smooth edge, and its single points have its search for lower electronic states. The slab's runs have no spin, and that with the adsorbate was tested for a magnetic state.", "slab": "The slab was cut from the bulk crystal, with 5 planes, of which the lowest 2 are held. Its back is bare and relaxed. Its cell has 24 Sr, 56 O and 16 Ti, and one adsorbate on one side, which is 0.83 per nm².", "search": "The learned potential PET-MAD with D3 and another learned potential proposed poses from 208 starts and 48 further moves. DFT took a few steps in 6 trials, and went on to relax 2. The search was for the whole molecule, and didn't look for its reactions, whose products may lie much lower. Starts were put in contact, so a barrier may lie between the gas and a structure here.", "known_errors": "Against 25 measured energies of small molecules on bare MgO, TiO₂ and ZnO, r²SCAN+rVV10 passed our check. It missed them by 0.12 eV on average (20% of their mean), always binding too strongly, and changes between like cases by 0.08 eV (23%). The other methods' errors in the energies were 9% in rev-vdW-DF2, 17% in RPBE-D3, 24% in HSE06-D3 and 19% in ωB97M-V. None of those adsorbates had Cl or Zr, so this case counts as unchecked. In 76 adsorptions of molecules on silicon and, less often, its oxide and nitride, mostly weak ones, the mean differences from our values corrected to CCSD(T) were 8% (0.05 eV) for r²SCAN+rVV10, 10% for rev-vdW-DF2, 12% for ωB97M-V, 15% for RPBE-D3 and 17% for HSE06-D3. In 70 random cases, two searches that were at least as thorough as this one differed by over 0.05 eV in five (by up to 1.2 eV, or about 50%), and in a sixth only one of them found a minimum with the molecule whole. So a lower structure is missed in a few per cent or more. In 25 cases, 1.3 to 2 times the area moved the energy by 0.02 eV on average (1%), and 0.19 at most. In 27 cases on nine crystalline faces, a slab half as thick again moved it by 0.01 eV on average (1%) and 0.08 at most, but on rutile TiO₂(110) the thickness moved it by up to 0.3 eV (12%).", "notes": ["This slab is the plain cut of the crystal's low-temperature form, and leaves out any reconstruction of the real face."], "adsorption_energy_eV": {"r²SCAN+rVV10": -4.58, "rev-vdW-DF2": -4.18, "RPBE-D3": -4.3, "HSE06-D3": -5.07, "ωB97M-V": -4.8}, "agreement": "The 5 functionals agree on the sign. They span 0.89 eV, or 19% of r²SCAN+rVV10's value.", "in_r²SCAN+rVV10": {"geometry": {"about": "A bond here is a distance within 0.4 Å of the sum of two covalent radii, or 0.3 Å with H.", "binding": "Its Zr is bonded to 1 O of the surface; 4 of its Cl are each bonded to 1 Sr of the surface. Within the slab 1 Ti–O bond opened.", "bonds_to_the_surface": {"adsorbate Zr (which had bonds to 4 Cl) to surface O (which had bonds to 4 Sr and 1 Ti)": {"ang": [1.85], "bond_index_ICOBI": [1.53]}, "adsorbate Cl (which had bonds to 1 Zr) to surface Sr (which had bonds to 8 O)": {"ang": [2.98, 2.98, 2.98, 2.98], "bond_index_ICOBI": [0.12, 0.12, 0.12, 0.11]}}, "height_of_its_lowest_Zr_over_the_outermost_O_and_Sr_ang": 2.47, "its_most_changed_bonds_free_and_adsorbed_ang": {"Zr–Cl": [[2.323, 2.483], [2.323, 2.483], [2.323, 2.483], [2.324, 2.483]]}, "largest_move_in_the_slab_but_for_H_ang": {"O": 0.58}, "shortest_distance_to_its_periodic_images_ang": 6.11}, "parts_of_the_energy_eV": {"straining_the_slab": 1.61, "straining_the_adsorbate": 2.54, "between_its_periodic_images_without_the_slab": 0.01, "joining_the_two_in_those_shapes": -8.74}, "rVV10's_term_within_the_whole_eV": -0.41, "bader_charges_e": {"net_on_the_adsorbate's_atoms": -0.47, "at_its_closest_bonds_before_and_after": {"adsorbate Zr (which had bonds to 4 Cl)": [2.35, 2.41], "surface O (which had bonds to 4 Sr and 1 Ti)": [-1.39, -1.25], "adsorbate Cl (which had bonds to 1 Zr)": [-0.59, -0.72], "surface Sr (which had bonds to 8 O)": [1.61, 1.62]}}, "dipole_of_the_free_adsorbate_debye": 0.01, "shift_of_the_vacuum_level_on_adsorption_eV": 1.94, "vibrations": {"about": "Harmonic and unscaled. The slab is fixed but for atoms bonded to the adsorbate (unless 6.5 or more times as heavy as their partner), so some modes are partly the slab's. The zero-point change is with all of it fixed. The adsorbed list has only modes with over 12% of their kinetic energy on the adsorbate, so it may lack the Zr–O stretching against the surface, in which mostly the slab's lighter atom moves. Modes against the surface are rough, and those under 100 cm⁻¹ aren't listed.", "free_per_cm": [425, 423, 422, 373, 105, 104, 104], "adsorbed_per_cm": [768, 328, 328, 310, 263, 263, 259, 196, 170, 170, 167, 164, 146, 137, 118, 118, 113, 113, 106, 100, 100], "change_of_zero_point_energy_on_adsorption_eV": 0.03}, "structure": {"about": "In Å, from the slab's nearest atom, with z along the outward normal.", "cell_ang": [[11.005, 0.0, 0.0], [0.0, 11.005, 0.0], [0.0, 0.0, 29.0]], "adsorbate": ["Zr 0.00 0.00 1.85", "Cl -0.01 2.45 2.27", "Cl 0.01 -2.45 2.27", "Cl 2.45 0.01 2.27", "Cl -2.45 -0.01 2.27"], "nearest_atoms_of_the_slab": ["O 0.00 0.00 0.00", "Sr -2.87 0.00 -0.68", "Sr -0.01 2.86 -0.68", "Sr 0.00 -2.87 -0.68", "Sr 2.86 0.00 -0.68", "O 2.82 -2.84 -0.60", "O 2.83 2.83 -0.60", "O -2.85 -2.83 -0.60", "O -2.84 2.83 -0.60", "O 5.50 0.00 -0.61", "Ti -0.01 0.00 -2.64"]}}, "orbital_levels_from_the_vacuum_eV": {"about": "A thin slab's edges differ from a thick crystal's, and may be those of either face. An empty level within 1.2 eV of the vacuum is left out.", "r²SCAN+rVV10": {"clean_slab_over_the_whole_zone": {"highest_filled": -4.12, "lowest_empty": -1.72}, "free_adsorbate": {"highest_filled": -8.67, "lowest_empty": -3.37}, "clean_slab_on_the_mesh": {"highest_filled": -4.13, "lowest_empty": -1.39}, "with_the_adsorbate_on_the_mesh": {"highest_filled": -6.04, "lowest_empty": -3.31, "shares_of_those_on_the_adsorbate": [0.0, 0.0]}}, "HSE06": {"clean_slab_over_the_whole_zone": {"highest_filled": -4.76, "lowest_empty": -1.23}, "free_adsorbate": {"highest_filled": -9.3, "lowest_empty": -3.11}, "with_the_adsorbate_on_the_mesh": {"highest_filled": -6.71, "lowest_empty": -2.84, "shares_of_those_on_the_adsorbate": [0.0, 0.0]}}}, "runs_below": "They are those on the slab with its adsorbate, and any that ran out of memory. The references' had like inputs, and are left out with their warnings. The first steps were stopped after six on purpose, which the DFT code can call a failure.", "run_times": ["relaxations with a learned potential, and not DFT (101 atoms): 10 s on one shared H100.", "search for poses with the learned potential PET-MAD-S 1.6.0 and D3 (101 atoms): 1,023 s on 16 vCPUs (AMD EPYC).", "r²SCAN+rVV10 first steps from several poses in the DFT code, 2 runs (101 atoms): 744 to 1,757 s each on 8 vCPUs (Intel Xeon).", "r²SCAN+rVV10 relaxation (101 atoms): 349 s on 8 vCPUs (Intel Xeon).", "r²SCAN+rVV10 forces at displaced structures, for vibrations, in the DFT code (101 atoms): 4,105 s on 8 vCPUs (AMD EPYC).", "r²SCAN+rVV10 single point (101 atoms): 380 s on 16 vCPUs (AMD EPYC).", "rev-vdW-DF2 and RPBE single points (101 atoms): 297 s on 8 vCPUs (Intel Xeon).", "run in the DFT code that needed more memory, 2 runs: 1,087 to 1,939 s each on 8 vCPUs (Intel Xeon).", "HSE06 single point (101 atoms): 805 s on 16 vCPUs (AMD EPYC).", "ωB97M-V single point (101 atoms): 7,063 s on 16 vCPUs (Intel Xeon)."]}